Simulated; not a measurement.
{"formula": "Mn2VO3(PO4)", "space_group": "Cm", "property": "band gap", "method": {"name": "HSE06, without phonons or spin–orbit coupling", "program": "dft", "known_error": "In our tests on 44 magnetic insulators of 3d metals, HSE06 missed the measured gap, mostly an edge of absorption, by 0.7 eV on average, and was usually too wide."}, "notes": ["Excitations within a partly filled d shell can absorb light far below this gap.", "Coordinates of k are in the reciprocal axes of the conventional cell.", "The remaining notes are on the crystal's structure and ground state.", "r²SCAN+U can choose the wrong magnetic order, or give one to a crystal that really has none."], "structure": {"cell": {"a": 6.581, "b": 8.641, "c": 4.781, "beta": 102.82}, "sites": [["Mn", "4b", 0, 0.1919, 0], ["V", "2a", 0.2712, 0, 0.5934], ["P", "2a", 0.7306, 0, 0.4071], ["O", "2a", 0.1245, 0, 0.2522], ["O", "2a", 0.5298, 0, 0.5276], ["O", "2a", 0.9106, 0, 0.6767], ["O", "4b", 0.2325, 0.3537, 0.2259], ["O", "4b", 0.2649, 0.1647, 0.7868]], "relaxed_in": "r²SCAN+U (U = 1.7 eV on Mn and 1 eV on V)", "starting_structure": "a calculated one from the Materials Project"}, "values": {"band_gap_eV": 2.59, "gap_type": "direct", "valence_top_at": "zone-boundary point k = (0, 0, 0.5)", "conduction_bottom_at": "zone-boundary point k = (0, 0, 0.5)", "least_direct_gap_eV": 2.59, "sizes_of_the_largest_moments_within_atomic_spheres_μB": {"Mn": 4.16, "V": 0.2}}, "ground_state": {"method": "r²SCAN+U", "program": "dft", "energy_above_hull_meV_per_atom": 0, "band_gap_eV": 1.61, "magnetic_order": "ferromagnetic"}, "notes_on_the_results": {"notes": ["Both edges belong to the majority spin."]}, "run_times": {"this_property": ["HSE06 single point with band energies (11 atoms, 75 k-points, bands at 8 k-points, spin-polarised): 55 s on 16 vCPUs (AMD EPYC)."]}}